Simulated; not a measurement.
{"formula": "CuNpO4", "space_group": "P2_1/c", "property": "relaxed structure and formation energy", "method": {"name": "r²SCAN", "program": "dft", "known_error": "On compounds of Pa to Cm in our tests, with or without rVV10, it missed over 50 measured formation enthalpies by 0.07 to 0.08 eV per atom and 147 volumes by 2.2% on average."}, "notes": ["A learned potential took the relaxation's first steps, and DFT finished it. No distortion of lower symmetry was looked for, except any that an order of spins or orbitals brings, so the crystal may be unstable against one.", "The values with spin–orbit coupling rest on a further run, with no atom moved and the spins started along c. All the others leave it out. With Pa to Cm we haven't tested the coupling's effect on the formation energy against measurement, and it can differ much between functionals and between programs.", "The hull is built from a list of measured and predicted phases of these elements, in the same method. Most of those were relaxed by a learned potential and then loosely by DFT, which in a few left the potential's cell as it was.", "In our tests the cohesive energies of 22 transition metals missed by 0.4 eV per atom on average, and a compound carries its elements' errors in proportion.", "In our tests the cohesive energies of Th to Cm missed by up to 1 eV per atom.", "A label such as O1 counts that element's sites, in the structure's order.", "The formation energy is relative to fcc Cu, α-Np and O₂ molecules.", "Our list of phases has no other structure of this formula, so none was compared.", "A partly filled 5f shell has several states in r²SCAN, and a calculation can end in one that is up to 0.1 eV per atom above the lowest, with another gap and another ranking of the magnetic orders.", "The moments on neptunium are the spins alone, without the orbital moment, which opposes the spin and is usually as large or larger. The real moments on neptunium, and their order, may be quite different, or they may vanish.", "Neptunium has no stable isotope, so this crystal is radioactive.", "With spin–orbit coupling a gap in r²SCAN is usually too narrow, so it needn't be nearer the real one than the gap without.", "r²SCAN can choose the wrong magnetic order, or give one to a crystal that really has none."], "values": {"formation_energy_eV_per_atom": -2.244, "energy_above_hull_meV_per_atom": 0, "cohesive_energy_eV_per_atom": 5.51, "band_gap_eV": 1.03, "gap_is_direct": false, "least_direct_gap_eV": 1.22, "density_g_per_cm3": 7.85, "volume_Å3_per_atom": 12.86, "magnetic_order": "antiferromagnetic", "kind_of_order_is_decided_in_this_method": true, "net_moment_μB_per_formula_unit": 0.0, "formation_energy_with_spin_orbit_eV_per_atom": -2.283, "band_gap_with_spin_orbit_eV": 0.86, "dimensions_of_bonding": 3, "is_polar": false, "nearest_neighbours_Å": {"Np–O": 1.88, "Cu–O": 1.92}, "neighbours": {"Cu": "6 O (2 at 1.92, 2 at 1.94 and 2 at 2.64 Å) [CuO₄ square]", "Np": "6 O (2 at 1.88, 2 at 2.15 and 2 at 2.24 Å, the nearest two 180° apart) [NpO₆ octahedron, uneven bonds]", "O1": "1 Np at 1.88 Å and 2 Cu at 1.94 and 2.64 Å", "O2": "1 Cu at 1.92 Å and 2 Np at 2.15 and 2.24 Å"}, "shortest_distances_of_other_pairs_Å": {"Cu–Np": 3.27, "Cu–Cu": 3.96, "Np–Np": 3.96}, "lowest_mixture_of_other_formulas": [{"formula": "NpO3", "space_group": "I4/mcm", "share_of_atoms": 0.667, "formation_energy_eV_per_atom": -2.971, "structure_is_by_analogy": true}, {"formula": "CuO", "space_group": "C2/c", "share_of_atoms": 0.333, "formation_energy_eV_per_atom": -0.771, "structure_is_from": "the Materials Project"}], "energy_above_that_mixture_meV_per_atom": -7}, "structure": {"cell": {"a": 5.426, "b": 4.967, "c": 6.164, "beta": 111.75}, "sites": [["Cu", "2a", 0, 0, 0], ["Np", "2d", 0.5, 0, 0.5], ["O", "4e", 0.1884, 0.205, 0.4245], ["O", "4e", 0.3294, 0.6822, 0.6612]], "relaxed_in": "r²SCAN", "before_relaxation": {"source": "a calculated one, made by putting other elements into a structure from the Materials Project or the Crystallography Open Database and relaxing it with the learned potential PET-OMat", "space_group": "P2_1/c", "cell": {"a": 5.503, "b": 5.019, "c": 6.191, "beta": 112.07}, "sites": [["Cu", "2a", 0, 0, 0], ["Np", "2d", 0.5, 0, 0.5], ["O", "4e", 0.1899, 0.2049, 0.428], ["O", "4e", 0.3319, 0.6822, 0.6656]]}}, "notes_on_the_results": {"notes": ["Through its 6 O, Cu shares edges with 2 Np, and corners with 4 Cu (Cu–O–Cu 119°) and 4 Np. Through its 6 O, Np shares edges with 2 Cu, and corners with 4 Cu and 4 Np (Np–O–Np 129°).", "The relaxed crystal is itself among the listed phases, one from Alexandria.", "The band gap is indirect, from the zone-boundary point k = (0.5, 0, 0) to the zone-boundary point k = (0, 0.5, 0.5). The least direct gap lies at the zone-boundary point k = (0, 0.5, 0.5). r²SCAN puts the filled 5f levels of neptunium too high and the empty ones too low, so the real gap may be much wider than r²SCAN's, as it was by 1.5 to 2 eV in our tests of three dioxides. Here k is in the reciprocal axes of the conventional cell."]}, "run_times": {"relaxation_and_ground_state": ["r²SCAN single point, 15 runs: from 12 s (12 atoms, 60 k-points, light settings) to 58 s (24 atoms, 30 k-points, spin-polarised, light settings) on 4 vCPUs, summing to 7.6 min.", "r²SCAN single point, 34 runs (spin-polarised): from 10 s to 77 s (both of those: 24 atoms, 36 k-points, light settings) on 16 vCPUs, summing to 17 min.", "r²SCAN relaxation, 2 runs (12 atoms, spin-polarised): 50 s (60 k-points, 11 steps) and 95 s (240 k-points, 4 steps) on 16 vCPUs.", "r²SCAN single point with band energies, 2 runs (12 atoms, 240 k-points, spin-polarised): 26 s (bands at 46 k-points) and 56 s (bands at 226 k-points) on 16 vCPUs (AMD EPYC).", "r²SCAN single point with band energies (12 atoms, 36 k-points, bands at 15 k-points, spin-polarised): 23 s on 4 vCPUs (AMD EPYC).", "r²SCAN+SOC single point with band energies, 2 runs (12 atoms, 36 k-points): 33 s (bands at 15 k-points) and 3.0 min (with a search for the band edges over many further k-points) on 16 vCPUs.", "Together these used 7.0 vCPU-hours."]}}